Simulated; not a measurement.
{"formula": "Cu2BeSiSe4", "space_group": "I-42m", "property": "point defect", "of": {"defect": "N on Se's site"}, "method": {"name": "DD-RSH-CAM supercell at one k-point, with the atoms held where r²SCAN left them after a search in PBEsol, and corrected for its size", "program": "VASP 6.6.1, with our DFT code for the band gap and the permittivities, and pydefect 0.10.1 for the correction", "known_error": "Four deep acceptors' levels were 0.4 to 1.2 eV deeper than measured."}, "notes": ["Charges from +1 to −1 were calculated, in a supercell of 48 atoms whose images lie 10.1 Å apart. There, at one mean-value k-point, away from Γ, VASP relaxed eight defect structures with PBEsol, and then, with r²SCAN, the best at each charge that the defect held. A relaxation stops, often at its first step in the second functional, once it is predicted to gain under 4 meV more in the first or 8 meV in the second, and that gain is counted. One that runs out of steps may have up to 50 meV left. The size correction (after Kumagai and Oba) uses a static permittivity of 9.5 to 10.0 by axis.", "Only the nearest neighbours are listed, so longer bonds may be left out.", "A shallow level's depth isn't the hybrid's own, since the model takes its mass and permittivity from the study in r²SCAN.", "The remaining notes are on the crystal's structure and ground state.", "Another structure of this formula, one from our own calculations in space group I-4, lies 34 meV per atom below the crystal.", "r²SCAN puts Cu's and Ag's filled d levels too high, so such a compound's gap is typically 0.6 to 1.1 eV too narrow, and can close."], "caution": "Some of these results are doubtful; see the notes after them.", "values": {"host_band_gap_eV": 2.11, "stable_charges": [0, -1], "transition_levels": [{"charges": "0/-1", "above_valence_band_eV": 0.08, "below_conduction_band_eV": 2.02, "kind": "shallow acceptor"}]}, "structure": {"cell": {"a": 5.312, "c": 11.176}, "sites": [["Cu", "4d", 0, 0.5, 0.25], ["Be", "2a", 0, 0, 0], ["Si", "2b", 0, 0, 0.5], ["Se", "8i", 0.247, 0.247, 0.1187]], "relaxed_in": "r²SCAN", "starting_structure": "a calculated one, made by putting other elements into a structure from the Materials Project or the Crystallography Open Database and relaxing it with the learned potential PET-OMat"}, "ground_state": {"method": "r²SCAN", "program": "our DFT code", "energy_above_hull_meV_per_atom": 37, "magnetic_order": "none"}, "notes_on_the_results": {"notes": ["VASP then ran DD-RSH-CAM on two of the defect's structures and on the perfect cell, with the atoms held. Those are the states that were stable in r²SCAN or might become so, and the hybrid hasn't tested any other charge. The valence-band top is the perfect cell's highest level, moved by r²SCAN's step from its k-point to the true top, and the gap of 2.1 eV is DD-RSH-CAM's by our DFT code. DD-RSH-CAM's share of exact exchange falls from 100% at short range to 13% at long range, which is the inverse of the crystal's electronic permittivity, and is half way between at 0.4 Å. In our tests DD-RSH-CAM gives Cu₂O its measured gap, but makes those of CuCl, CuBr and CuI 0.5 to 0.8 eV too wide.", "As the Fermi level rises through the gap, the defect's charge goes from 0 to −1. (0/−1) is shallow: no deeper state of its hole was found, and a hydrogen-like model with a calculated band mass of 0.59 free-electron masses binds it by roughly 0.083 eV. No positive state was found to be stable in the gap.", "Counting from the valence-band top, the study from r²SCAN's energies, in HSE06's gap of 1.7 eV, has (0/−1) shallow, about 0.083 eV from the valence-band top by a hydrogen-like model.", "At a charge of −1, it has 1 Be at 1.65 Å, 1 Si at 1.70 Å and 2 Cu at 2.01 Å, where Se had 1 Be at 2.28 Å, 1 Si at 2.32 Å and 2 Cu at 2.38 Å, and lies 0.4 Å off the site.", "In DD-RSH-CAM some of the charge is in a band at a charge of 0, so that state is left out.", "At a charge of −1, DD-RSH-CAM leaves a force of 0.8 eV/Å, net of any in the perfect cell, on an atom, so that state might gain up to some tenths of an eV by relaxing.", "These further numbers aren't settled. A state at a charge of 0 isn't counted, since some of the charge is in a band. If it is counted, then by DD-RSH-CAM's own states, at 0 and −1, (0/−1) lies 0.27 eV above the valence-band top. The energy of so spread a hole depends on the cell. At its one k-point, the perfect crystal's highest filled level lies 0.11 eV below the valence-band top, and the hole gains up to 0.24 eV by exchange with itself."]}, "run_times": {"this_property": ["Our DFT code, r²SCAN DFPT permittivity and Born charges with their ground state (8 atoms, 147 k-points, 9×9×9 k-mesh for the density and further k-points of its own for the field's response): 42 s on 16 vCPUs (AMD EPYC).", "Our DFT code, RPA@r²SCAN dielectric matrix at one q-point with its ground state (8 atoms, 4 k-points, 658 empty bands, 150 eV screening cutoff): 11 s on 16 vCPUs (AMD EPYC).", "Our DFT code, DD-RSH-CAM single point (8 atoms, 5×5×5 k-mesh): 52 s on 16 vCPUs (AMD EPYC).", "Our DFT code, DD-RSH-CAM's screened stand-in single point with band energies (8 atoms, 5×5×5 k-mesh, bands at 5 k-points): 1.7 min on 16 vCPUs (AMD EPYC).", "Our DFT code, r²SCAN single point (8 atoms, 75 k-points): 9 s on 4 vCPUs (AMD EPYC).", "Our DFT code, HSE06 single point with band energies (8 atoms, 5×5×5 k-mesh, bands at 5 k-points): 1.8 min on 16 vCPUs (AMD EPYC).", "Our DFT code, r²SCAN single point with band energies (8 atoms, 147 k-points, bands at 4 k-points): 9 s on 4 vCPUs (AMD EPYC).", "Our DFT code, r²SCAN DFPT Γ-point phonons, permittivity and Born charges with their ground state (8 atoms, 147 k-points, 9×9×9 k-mesh for the density and further k-points of its own for the field's response): 55 s on 16 vCPUs (AMD EPYC).", "pydefect, finite-size charge corrections, 8 runs: 2 s each on 4 vCPUs, summing to 16 s.", "Its runs, timed or not, include those on the perfect crystal, and the semilocal search for the defect's structures."]}}